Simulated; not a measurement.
{"formula": "La3Si", "space_group": "Pnma", "property": "altermagnetism and spin splitting", "method": {"name": "r²SCAN", "program": "dft", "known_error": "Its classing of a given order agreed with a second analysis for all 137 antiferromagnets in our tests, so it is as sure as the calculated order and structure."}, "notes": ["In the calculated order, spins are parallel out to 3.51 Å, and opposed in all of the La1–La2 pairs at 3.77 Å and in none at 3.82 Å. An element's sites are numbered as they come in the structure. The real crystal's pattern can be another."], "caution": "The crystal's structure or ground state is in some doubt; see the notes after the results.", "structure": {"cell": {"a": 8.087, "b": 9.835, "c": 6.546}, "sites": [["La", "4c", 0.0309, 0.25, 0.1299], ["La", "8d", 0.1812, 0.0519, 0.6257], ["Si", "4c", 0.3793, 0.25, 0.9167]], "relaxed_in": "r²SCAN", "starting_structure": "a calculated one from the Alexandria database"}, "values": {"is_altermagnet": false, "largest_spin_moment_within_a_sphere_μB": 0.22}, "ground_state": {"method": "r²SCAN", "program": "dft", "energy_above_hull_meV_per_atom": 0, "magnetic_order": "antiferromagnetic"}, "notes_on_the_results": {"notes": ["It isn't an altermagnet, since a translation takes one spin's atoms to the other's, which makes the two spins' bands the same at every k-point. None of the orders that were searched is one.", "The remaining notes are on the crystal's structure and ground state.", "DFT often gives a metal weak moments that the real one lacks, so this one's may not be real.", "In its magnetic order, a distortion shifts atoms by up to 0.05 Å, which is averaged out in the structure that is given."]}}